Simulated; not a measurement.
{"formula": "C13H5ClO9Ru3", "space_group": "P-1", "property": "orbital make-up of the electronic states", "method": {"name": "r²SCAN+rVV10, with Löwdin's projections of the states", "program": "our DFT code", "known_error": "In our tests on 61 crystals, our DFT code and VASP agreed within 0.05 eV on a centre and 1 point on a share nine times in ten, but another choice of orbitals often changes a share by 10 to 60% of itself, and typically moves a centre by 0.1 eV, or by 0.3 for an early metal's d and 0.7 for a metal's p."}, "notes": ["Our DFT code projects the states on free atoms' orbitals, made orthogonal by Löwdin's method, and our own script averages over energy, so counts and shares are approximate.", "A shell's centre is the mean energy of the middle 80% of its filled states, over all its element's atoms, and its marks are the means around their 10% and 90% points. Its count includes its share of the bonds, so a formally empty shell has one too.", "Energies are from the valence-band top, and states are counted down to −12 eV. A shell may have gaps between its marks, so its centre is a mean and needn't be a level. Weight in a distant band can pull a mark far out, and the centre too.", "The shares of the highest filled and the lowest empty state are means over any states that are degenerate with them. Those within 0.3 eV can differ, since a flatter band nearby can outweigh that state.", "The rest of the states lies in shells that aren't named, such as most elements' outer s, or in no orbital, as between the atoms. Most metals' empty p shells aren't projected on, so their neighbours' counts and shares take in part of that weight.", "The remaining notes are on the crystal's structure and ground state.", "In a crystal of molecules, the gap in r²SCAN+rVV10 was typically 35 to 45% narrower than by G₀W₀ in our tests."], "caution": "Some of these results are doubtful; see the notes after them.", "structure": {"cell": {"a": 9.324, "b": 9.37, "c": 9.891, "alpha": 77.64, "beta": 86.82, "gamma": 85.61}, "sites": [["Ru", "2i", 0.1655, 0.1713, 0.1579], ["Ru", "2i", 0.2246, 0.2547, 0.4061], ["Ru", "2i", 0.3031, 0.516, 0.2138], ["H", "2i", 0.4082, 0.9278, 0.3369], ["H", "2i", 0.4135, 0.6222, 0.8503], ["H", "2i", 0.4335, 0.5726, 0.6816], ["H", "2i", 0.445, 0.9629, 0.6609], ["H", "2i", 0.4941, 1.0038, 0.8179], ["C", "2i", 0.0289, 0.327, 0.4143], ["C", "2i", 0.0389, 0.7749, 0.8658], ["C", "2i", 0.1079, 0.5955, 0.2135], ["C", "2i", 0.1288, 0.987, 0.2566], ["C", "2i", 0.1902, 0.0686, 0.5177], ["C", "2i", 0.2045, 0.1044, 0.9898], ["C", "2i", 0.2902, 0.3158, 0.5635], ["C", "2i", 0.3443, 0.591, 0.3656], ["C", "2i", 0.3636, 0.1584, 0.2489], ["C", "2i", 0.3893, 0.6811, 0.0969], ["C", "2i", 0.4108, 0.2853, 0.2758], ["C", "2i", 0.4639, 0.0222, 0.2799], ["C", "2i", 0.4812, 0.6185, 0.7583], ["O", "2i", 0.0081, 0.3559, 0.7933], ["O", "2i", 0.0874, 0.624, 0.581], ["O", "2i", 0.1097, 0.8701, 0.3164], ["O", "2i", 0.1597, 0.7466, 0.8754], ["O", "2i", 0.1724, 0.9552, 0.5856], ["O", "2i", 0.223, 0.0617, 0.8896], ["O", "2i", 0.3248, 0.3411, 0.6648], ["O", "2i", 0.3724, 0.6447, 0.4534], ["O", "2i", 0.441, 0.7851, 0.0401], ["Cl", "2i", 0.2351, 0.4138, 0.0203]], "relaxed_in": "r²SCAN+rVV10", "starting_structure": "a measured one from the Crystallography Open Database"}, "values": {"filled_shells": {"Ru 4d": {"electrons_per_atom": 7.0, "centre_eV": -2.9, "lower_mark_eV": -7.3, "upper_mark_eV": -0.7}, "H 1s": {"electrons_per_atom": 0.7, "centre_eV": -5.5, "lower_mark_eV": -10.3, "upper_mark_eV": -2.2}, "C 2p": {"electrons_per_atom": 2.4, "centre_eV": -5.57, "lower_mark_eV": -7.9, "upper_mark_eV": -1.6}, "O 2p": {"electrons_per_atom": 4.4, "centre_eV": -6.46, "lower_mark_eV": -9.2, "upper_mark_eV": -3.6}, "Cl 3p": {"electrons_per_atom": 5.4, "centre_eV": -2.84, "lower_mark_eV": -4.2, "upper_mark_eV": -1.0}}, "shares_within_0.3_eV_of_the_valence_band_top_percent": {"Ru 4d": 40, "C 2p": 24, "O 2p": 9, "Cl 3p": 5, "H 1s": 1, "the rest": 20}, "shares_within_0.3_eV_of_the_conduction_band_bottom_percent": {"C 2p": 37, "Ru 4d": 25, "O 2p": 14, "Cl 3p": 7, "H 1s": 1, "the rest": 17}, "shares_of_the_highest_filled_state_percent": {"Ru 4d": 44, "C 2p": 20, "O 2p": 8, "Cl 3p": 5, "H 1s": 1, "the rest": 22}, "shares_of_the_lowest_empty_state_percent": {"C 2p": 37, "Ru 4d": 25, "O 2p": 14, "Cl 3p": 6, "H 1s": 1, "the rest": 17}}, "ground_state": {"method": "r²SCAN+rVV10", "program": "our DFT code", "energy_above_hull_meV_per_atom": 247, "magnetic_order": "none"}, "notes_on_the_results": {"notes": ["What a shell has below the lowest energy that is counted, as in the 2s bands of N, O and F, is left out, so its count can be short. That limit may run through a band here, so the marks and centres of H 1s may depend on it.", "The remaining notes are on the crystal's structure and ground state.", "Its volume ends 6% smaller than in the measured structure from which it began. The calculation leaves out thermal and zero-point expansion."]}, "run_times": {"this_property": ["Our DFT code, r²SCAN+rVV10 single point with density of states (62 atoms, 3×3×3 k-mesh, 6×6×6 k-mesh for the density of states): 6.6 min on 16 vCPUs (Intel Xeon)."]}}